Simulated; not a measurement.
{"formula": "CeV2O6(IO3)", "space_group": "Pbcm", "property": "refractive index and optical absorption", "method": {"name": "r²SCAN by independent particles, moved to HSE06's gap, without excitons, local fields, phonons or spin–orbit coupling", "program": "dft", "known_error": "We have no test on magnets, and in our tests on 54 other crystals with direct gaps over 1.2 eV, it missed the refractive index measured below the gap by 3% on average."}, "notes": ["Spin–orbit coupling, which is left out, splits a partly filled f shell, and may change the gap and this spectrum markedly.", "The onsets share the error of HSE06's gap. We have no test on such magnets, and in our tests on 44 magnetic insulators of 3d metals HSE06 missed the measured gap by 0.7 eV on average.", "The remaining notes are on the crystal's structure and ground state.", "r²SCAN leaves the 4f electron of trivalent Ce at the Fermi level, which can make an insulator a metal. A partly filled 4f shell has several states in r²SCAN, and a calculation can end in one that is up to 0.1 eV per atom above the lowest.", "Beside the open 4f shell of trivalent Ce, Eu or Yb, the gap in r²SCAN usually opens at the 4f levels, and was 4 to 8 times too narrow in our tests on five oxides.", "r²SCAN can choose the wrong magnetic order, or give one to a crystal that really has none."], "caution": "Some of these results are doubtful; see the notes after them.", "values": {"refractive_index_at_long_wavelengths": 2.22, "electronic_permittivity": 4.94, "refractive_index_at_589_nm": 1.78, "refractive_index_at_589_nm_by_polarisation": {"along a": 1.65, "along b": 1.8, "along c": 1.91}, "birefringence_at_long_wavelengths": 0.196, "birefringence_at_589_nm": 0.539, "abbe_number": null, "onset_of_direct_absorption_at_1_per_μm_eV": 1.76, "onset_above_band_gap_eV": 0.0, "onset_of_direct_absorption_at_10_per_μm_eV": 1.76, "direct_absorption_at_589_nm_per_μm": 12, "efficiency_of_an_ideal_solar_cell_0.5_μm_thick_by_direct_absorption_percent": 25.7}, "structure": {"cell": {"a": 7.04, "b": 14.449, "c": 7.247}, "sites": [["Ce", "4d", 0.153, 0.0483, 0.25], ["V", "4c", 0.4703, 0.25, 0], ["V", "4d", 0.1774, 0.7711, 0.25], ["I", "4d", 0.2953, 0.4423, 0.25], ["O", "4c", 0.7444, 0.25, 0], ["O", "4d", 0.0079, 0.6928, 0.25], ["O", "4d", 0.0801, 0.8749, 0.25], ["O", "4d", 0.4631, 0.7782, 0.25], ["O", "4d", 0.4749, 0.9957, 0.25], ["O", "8e", 0.1752, 0.51, 0.0707], ["O", "8e", 0.337, 0.1576, 0.0439]], "relaxed_in": "r²SCAN", "starting_structure": "a measured one from the Crystallography Open Database"}, "ground_state": {"method": "r²SCAN", "program": "dft", "energy_above_hull_meV_per_atom": 22, "magnetic_order": "ferrimagnetic", "kind_of_order_is_decided_in_this_method": false}, "notes_on_the_results": {"notes": ["Every transition is moved up by 1.56 eV, which makes the least direct gap 1.76 eV, as in HSE06. That is also its band gap.", "The transition across r²SCAN's least direct gap is weak: its Kane energy 2|p|²/m is 0.01 eV, as a mean over polarisations (0.01 along a, 0.02 along b and 0.00 along c). Several states lie at each end, and the Kane energy is summed over those at one end. No transition at that point up to 3.0 eV higher has a mean Kane energy of 1 eV. But absorption is strong just above that gap, so the transition across the least direct gap doesn't describe the edge.", "Up to 9 eV, the mean ε₂, smoothed by 0.1 eV, has peaks of 5.2 at 6.5 eV and 6.0 at 7.4 eV.", "Light of 589 nm lies above the direct gap, so the index there is the real part of a complex one, which we haven't tested and which can change fast with the wavelength. The mean index rises by 0.3129 from 656 to 486 nm, for an Abbe number of 2.5, which doesn't count, since the crystal absorbs at or near those wavelengths.", "Sunlight (AM1.5G) offers 20.7 mA/cm² above the band gap of 1.76 eV, of which a film 500 nm thick on a mirror, with no reflection at its front, absorbs 19.2. With only the radiative loss of a perfect absorber with that gap, a film's efficiency would be 25.7%. That is as uncertain as the absorption near the edge.", "The shift exceeds the gap that it corrects, so the strength of the absorption near the edge is uncertain. Where that absorption is strong, the index is uncertain too, even at long wavelengths. In a magnet one shift for all transitions is crude, and those within an ion's own shell, which colour many such crystals, are missing. Its magnetic order, with its orbitals, has less symmetry than the given structure, and so adds to any difference between polarisations. Domains, or warmth, would average that part out. If p, d or f levels of I form a band edge, spin–orbit coupling mixes them, which can brighten a weak or forbidden transition, though not one that parity forbids. r²SCAN misplaces the f levels of Ce, so the transitions from or to them are unreliable.", "The order of its spins splits polarisations that the given structure makes alike, so the spread of the onsets is unsure, and the birefringence may owe something to that order.", "The remaining notes are on the crystal's structure and ground state.", "The magnetic order is undecided, since the states that were compared may fill their orbitals differently. Its opposed Ce moments are equal, as in an antiferromagnet, and it counts as ferrimagnetic only because the cell that was calculated lacks the symmetry that relates their sites in the structure that is given.", "In its magnetic order, a distortion shifts atoms by up to 0.02 Å, which is averaged out in the structure that is given.", "The ground state's band edges weren't searched for again with spin–orbit coupling, so its gap with that may be too wide."]}, "run_times": {"this_property": ["HSE06 single point with band energies (104 atoms, 4 k-points, bands at 3 k-points, spin-polarised): 3.3 h on 32 vCPUs (Intel Xeon).", "r²SCAN single point with independent-particle optics, with its SCF unconverged, 2 runs (104 atoms, 30 k-points, spin-polarised): 75 min (1 k-point for the optics, 294 empty bands) and 93 min (487 empty bands) on 16 vCPUs (Intel Xeon).", "r²SCAN single point with independent-particle optics (104 atoms, 30 k-points, 487 empty bands, k·p interpolation between the k-points, spin-polarised): 5.4 h on 32 vCPUs (Intel Xeon).", "r²SCAN single point with independent-particle optics (104 atoms, 30 k-points, 1 k-point for the optics, 294 empty bands, spin-polarised): 92 min on 16 vCPUs (Intel Xeon).", "Together these used 348 vCPU-hours."]}}